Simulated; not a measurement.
{"material": "La₂Ni₃ on Ge(111)", "family": "metallic compounds on silicon and germanium", "design": {"semiconductor": "Ge", "face": "(111)", "contact": "La2Ni3"}, "name": "La₂Ni₃ on Ge(111)", "semiconductor": "Ge", "semiconductor_face": "(111)", "contact": "La2Ni3", "contact_structure": "relaxed from COD 1540869", "contact_space_group": "Cmce", "spin": "none, so any magnetic order is left out", "terminating_element": null, "segregated_element": null, "method": "Periodic cells of alternating semiconductor and contact, each with two interfaces and its own orientation of the contact, which takes the strain. The learned potential PET-MAD chose each cell's endings and arrangement. Our DFT code then relaxed all but the semiconductor's middle in r²SCAN (PAW, 480 eV). A barrier joins r²SCAN's Fermi level to the bulk's HSE06 band edges through the electrostatic potential in that middle, with spin–orbit coupling in the valence edge. It and the interface energy are means of the cell's two interfaces. The interface energy is against the bulk semiconductor and the strained contact, whose strain energy is the learned potential's, at the chemical potentials given, which are in the middle of any range that is left free, and against the pure element for any added atoms. That with no reservoir has each cell at the potentials that favour it least, of those that the two crystals allow. A relaxation has settled once its forces are under 0.12 eV/Å and the next step promises under 0.03 eV, or once they are under 0.35 eV/Å and two steps have gained under 0.03 eV.", "check_against_measurements": {"summary": "This method failed its comparison with measurements on such contacts. Against published barriers of 12 compound contacts on Si and Ge, half of them sputtered nitrides and most with one reading, it was 0.30 eV off (root mean square). The difference between two contacts was 0.36 eV off, which is worse than the 0.26 eV of predicting none, and had the right sign in only 7 of 18 pairs that differ by 0.2 eV or more. Three of the nitrides, including the worst miss, had an amorphous layer at the interface, which the calculation lacks, but it fails without them too. SiGe and interface energies are unchecked. So these values are this method's, and aren't known to be a real contact's.", "properties": {}}, "known_limit": "In the comparison with measurements, six of the seven contacts on Ge whose electron barriers were calculated under 0.35 eV measure 0.49 to 0.60 eV. So a low calculated electron barrier on Ge, or a high one for holes, is probably not a real contact's.", "notes": ["every interface is clean and at 0 K; the search lets the outer 3 to 4 Å of each crystal mix, which for a reactive metal can take up most or all of the contact, as that may be only 11 Å thick", "the search is short and can miss the lowest arrangement, and the barriers have no image lowering or band bending", "the k-mesh is shifted to leave out the zone's centre, so states at a band's very edge aren't sampled; a negative barrier means that the Fermi level lies in the band, and its size is rough", "VASP supplied the band edges' small steps from the k-mesh to the true extrema, and the spin–orbit shift"], "caution": "Some of these results are doubtful; see the notes after them.", "electron_barrier_eV": 0.49, "hole_barrier_eV": 0.16, "hse06_band_gap_eV": 0.65, "interface_energy_J_per_m2": -1.94, "interface_energy_with_no_reservoir_J_per_m2": -1.79, "values_are": "means over the cells", "cells_without_a_result": 0, "barrier_standard_error_eV": 0.14, "barrier_standard_error_is": "from the 0.14 eV by which such a contact's cells usually scatter", "chemical_potentials_against_the_elements_eV": {"Ge": 0.0, "La": -0.34, "Ni": -0.23}, "cells": [{"contact_face": "(010)", "contact_strains_percent": [1.3, -6.6], "area_angstrom2": 111.6, "formula": "Ge126La45Ni58", "electron_barrier_eV": 0.49, "hole_barrier_eV": 0.16, "interface_energy_J_per_m2": -1.94, "rough_electron_barriers_at_the_semiconductors_upper_and_lower_faces_from_the_field_in_its_middle_eV": [0.42, 0.56], "k_mesh": [4, 2, 1], "largest_force_eV_per_angstrom": 0.052, "relaxation_settled": true, "thickest_mixed_layer_angstrom": 6.0, "contact_atoms": 103, "contact_atoms_over_3.6_angstrom_from_the_semiconductors": 42, "structure_from_the_learned_potential": {"lattice_angstrom": [[8.027, 0.0, 0.0], [0.0, 13.902, 0.0], [-2.573, -6.38, 43.692]], "species": ["Ni", "Ni", "Ni", "Ni", "Ni", "Ge", "La", "La", "La", "La", "La", "La", "Ni", "Ge", "Ge", "La", "Ni", "La", "Ge", "Ni", "Ge", "Ge", "Ge", "Ge", "Ni", "Ge", "La", "Ni", "Ge", "Ge", "Ge", "Ge", "La", "La", "La", "La", "Ge", "La", "Ge", "Ge", "Ge", "Ge", "Ge", "Ge", "Ge", "Ge", "Ge", "Ge", "Ge", "Ge", "Ge", "Ge", "Ge", "Ge", "Ge", "Ge", "Ge", "Ge", "Ge", "Ge", "Ge", "Ge", "Ge", "Ge", "Ge", "Ge", "Ge", "Ge", "Ge", "Ge", "Ge", "Ge", "Ge", "Ge", "Ge", "Ge", "Ge", "Ge", "Ge", "Ge", "Ge", "Ge", "Ge", "Ge", "Ge", "Ge", "Ge", "Ge", "Ge", "Ge", "Ge", "Ge", "Ge", "Ge", "Ge", "Ge", "Ge", "Ge", "Ge", "Ge", "Ge", "Ge", "Ge", "Ge", "Ge", "Ge", "Ge", "Ge", "Ge", "Ge", "Ge", "Ge", "Ge", "Ge", "Ge", "Ge", "Ge", "Ge", "Ge", "Ge", "Ge", "Ge", "Ge", "Ge", "Ge", "Ge", "Ge", "Ge", "Ge", "Ge", "Ge", "Ge", "Ge", "Ge", "Ge", "Ge", "La", "Ge", "La", "Ge", "Ge", "La", "Ge", "Ge", "La", "Ge", "Ge", "Ge", "Ni", "Ni", "Ni", "Ni", "Ni", "Ge", "La", "Ge", "La", "La", "Ge", "Ge", "La", "Ni", "La", "Ni", "Ni", "La", "Ni", "Ni", "Ni", "Ge", "Ge", "Ni", "Ni", "La", "Ni", "La", "Ni", "La", "Ni", "Ni", "Ni", "La", "La", "La", "La", "La", "La", "Ni", "Ni", "Ni", "Ni", "Ni", "Ni", "Ni", "Ni", "Ni", "Ni", "Ni", "Ni", "Ni", "Ni", "Ni", "Ni", "Ni", "Ni", "La", "La", "La", "La", "La", "La", "La", "La", "La", "La", "La", "La", "Ni", "Ni", "Ni", "Ni", "Ni", "Ni", "Ni", "Ni", "Ni", "Ni", "Ni", "Ni"], "cartesian_positions_angstrom": [[5.015, 3.84, -17.203], [4.923, 1.509, -17.372], [4.46, 8.306, -16.936], [4.776, 13.06, -17.091], [4.665, 10.675, -16.927], [4.956, 6.061, -16.587], [2.113, 11.937, -16.461], [7.454, 0.742, -16.607], [0.089, 4.697, -16.444], [2.548, 2.246, -16.528], [1.963, 7.647, -16.225], [6.859, 8.474, -15.694], [3.146, 4.896, -15.494], [4.734, 0.48, -15.087], [4.024, 9.528, -14.807], [6.515, 11.664, -14.996], [4.334, 7.162, -14.472], [5.437, 3.655, -14.394], [1.26, 10.064, -14.169], [2.64, 1.052, -13.975], [0.26, 2.33, -14.045], [0.064, 6.47, -13.793], [0.715, 13.542, -13.833], [2.555, 5.946, -13.457], [6.552, 0.566, -13.489], [2.494, 3.421, -13.456], [3.486, 12.144, -13.257], [5.43, 9.209, -12.926], [5.71, 6.815, -12.623], [7.7, 8.783, -12.568], [4.52, 1.193, -12.305], [6.809, 2.279, -11.783], [2.561, 8.357, -11.612], [0.119, 4.861, -11.228], [7.56, 11.723, -11.308], [1.726, 1.083, -11.075], [4.872, 10.26, -10.958], [4.165, 4.449, -10.93], [4.651, 13.101, -10.647], [2.499, 11.394, -10.669], [0.054, 6.99, -8.889], [4.005, 6.951, -8.875], [1.992, 3.475, -8.803], [7.935, 13.856, -8.811], [6.104, 3.526, -8.75], [5.898, 10.33, -8.627], [1.952, 10.459, -8.47], [4.061, 0.032, -8.434], [6.03, 7.991, -7.848], [2.026, 8.041, -7.828], [0.051, 4.709, -7.804], [4.018, 4.65, -7.796], [1.92, 1.15, -7.806], [7.911, 11.604, -7.792], [6.097, 1.24, -7.777], [3.996, 11.586, -7.686], [6.02, 8.11, -5.325], [2.007, 8.11, -5.325], [8.027, 11.585, -5.325], [6.02, 1.158, -5.325], [4.013, 11.585, -5.325], [2.007, 1.158, -5.325], [8.027, 4.634, -5.325], [4.013, 4.634, -5.325], [0.0, 9.268, -4.506], [4.013, 9.268, -4.506], [2.007, 12.744, -4.506], [0.0, 2.317, -4.506], [6.02, 12.744, -4.506], [4.013, 2.317, -4.506], [2.007, 5.793, -4.506], [6.02, 5.793, -4.506], [8.027, 9.268, -2.048], [4.013, 9.268, -2.048], [2.007, 12.744, -2.048], [8.027, 2.317, -2.048], [6.02, 12.744, -2.048], [4.013, 2.317, -2.048], [2.007, 5.793, -2.048], [6.02, 5.793, -2.048], [2.007, 10.427, -1.229], [6.02, 10.427, -1.229], [4.013, 13.902, -1.229], [2.007, 3.476, -1.229], [0.0, 13.902, -1.229], [6.02, 3.476, -1.229], [4.013, 6.951, -1.229], [0.0, 6.951, -1.229], [2.007, 10.427, 1.229], [6.02, 10.427, 1.229], [4.013, 13.902, 1.229], [2.007, 3.476, 1.229], [8.027, 13.902, 1.229], [6.02, 3.476, 1.229], [4.013, 6.951, 1.229], [8.027, 6.951, 1.229], [4.013, 11.585, 2.048], [0.0, 11.585, 2.048], [6.02, 1.158, 2.048], [4.013, 4.634, 2.048], [2.007, 1.158, 2.048], [0.0, 4.634, 2.048], [6.02, 8.11, 2.048], [2.007, 8.11, 2.048], [4.013, 11.585, 4.506], [8.027, 11.585, 4.506], [6.02, 1.158, 4.506], [4.013, 4.634, 4.506], [2.007, 1.158, 4.506], [8.027, 4.634, 4.506], [6.02, 8.11, 4.506], [2.007, 8.11, 4.506], [6.02, 12.744, 5.325], [2.007, 12.744, 5.325], [0.0, 2.317, 5.325], [6.02, 5.793, 5.325], [4.013, 2.317, 5.325], [2.007, 5.793, 5.325], [0.0, 9.268, 5.325], [4.013, 9.268, 5.325], [-0.02, 2.3, 7.776], [4.111, 9.177, 7.745], [6.069, 12.803, 7.749], [2.017, 12.739, 7.765], [3.967, 2.363, 7.842], [1.959, 5.715, 7.805], [0.084, 9.285, 7.782], [6.004, 5.703, 7.875], [4.019, -0.009, 8.549], [3.962, 6.883, 8.694], [2.192, 10.374, 8.626], [6.042, 10.487, 8.581], [0.023, 0.012, 8.752], [1.907, 3.436, 8.837], [8.018, 6.984, 8.649], [6.033, 3.389, 8.838], [0.398, 11.619, 10.766], [3.737, 13.267, 10.905], [3.972, 4.043, 11.114], [2.999, 7.169, 11.096], [5.325, 11.109, 10.93], [-0.13, 2.077, 11.186], [0.719, 8.049, 10.821], [2.933, 9.763, 11.15], [5.834, 8.058, 11.362], [0.527, 6.559, 12.837], [6.469, 5.193, 12.365], [4.997, 1.238, 12.156], [5.918, 13.025, 12.219], [6.684, 6.842, 14.304], [6.388, 10.71, 12.999], [7.035, 0.891, 13.564], [5.988, 3.058, 13.261], [2.831, 1.969, 13.226], [3.702, 11.594, 13.497], [7.64, 12.53, 13.825], [0.793, 4.012, 14.34], [0.644, 9.449, 13.956], [5.715, 4.736, 14.889], [5.566, 8.955, 14.333], [3.339, 6.709, 14.414], [3.759, 3.5, 14.827], [4.972, 0.762, 15.439], [6.804, 2.527, 15.494], [7.46, 5.5, 16.285], [1.082, 0.669, 15.698], [1.096, 11.894, 15.539], [3.901, 9.552, 15.872], [0.553, 7.559, 15.941], [2.742, 3.233, 16.889], [3.246, 11.902, 16.521], [0.39, 3.379, 17.05], [1.696, 9.838, 16.628], [6.441, 11.086, 16.611], [1.759, 5.457, 16.956], [5.674, 7.392, 17.1], [2.748, 7.674, 16.899], [5.613, 3.718, 17.849], [6.921, 1.275, 17.75], [7.902, 5.308, 18.622], [4.728, 12.522, 18.239], [3.621, 9.851, 18.933], [3.848, 0.858, 19.18], [3.152, 5.647, 19.357], [0.93, 12.396, 18.926], [0.923, 2.735, 19.451], [0.616, 8.067, 18.772], [6.46, -0.31, 19.528], [6.36, 4.267, 20.357], [6.201, 8.909, 19.709], [6.329, 11.227, 19.569], [6.28, 1.922, 20.194], [6.2, 6.533, 19.852], [4.45, 12.393, 20.735], [4.258, 3.134, 20.991], [4.375, 7.735, 20.906], [0.218, 0.662, 21.083], [0.325, 5.475, 20.969], [0.183, 10.15, 20.709], [2.294, 11.257, 21.283], [2.298, 1.931, 21.837], [2.287, 6.655, 21.68], [2.384, -0.364, 21.458], [2.277, 4.28, 21.821], [2.227, 8.924, 21.311], [5.072, 0.877, 22.411], [5.01, 5.357, 22.43], [4.972, 10.116, 22.099], [7.458, 12.356, 22.118], [7.628, 3.129, 22.565], [7.492, 7.749, 22.138], [3.598, 12.479, 24.082], [3.431, 3.165, 24.496], [3.502, 7.686, 24.054], [0.961, 0.604, 24.251], [1.007, 5.514, 24.203], [1.119, 10.19, 23.877], [6.125, 1.979, 25.027], [6.211, 6.637, 24.92], [6.425, 11.26, 24.696], [6.268, -0.329, 24.94], [6.171, 4.296, 25.081], [6.302, 8.953, 24.576], [4.141, 0.676, 25.656], [4.209, 5.475, 25.835], [4.241, 10.228, 25.211], [0.246, 3.146, 25.43], [0.343, 7.807, 25.223], [0.297, 12.425, 25.724]]}, "structure_relaxed_in_r2scan": {"lattice_angstrom": [[8.027, 0.0, 0.0], [0.0, 13.902, 0.0], [-2.583, -6.393, 43.802]], "species": ["Ni", "Ni", "Ni", "Ni", "Ni", "Ge", "La", "La", "La", "La", "La", "La", "Ni", "Ge", "Ge", "La", "Ni", "La", "Ge", "Ni", "Ge", "Ge", "Ge", "Ge", "Ni", "Ge", "La", "Ni", "Ge", "Ge", "Ge", "Ge", "La", "La", "La", "La", "Ge", "La", "Ge", "Ge", "Ge", "Ge", "Ge", "Ge", "Ge", "Ge", "Ge", "Ge", "Ge", "Ge", "Ge", "Ge", "Ge", "Ge", "Ge", "Ge", "Ge", "Ge", "Ge", "Ge", "Ge", "Ge", "Ge", "Ge", "Ge", "Ge", "Ge", "Ge", "Ge", "Ge", "Ge", "Ge", "Ge", "Ge", "Ge", "Ge", "Ge", "Ge", "Ge", "Ge", "Ge", "Ge", "Ge", "Ge", "Ge", "Ge", "Ge", "Ge", "Ge", "Ge", "Ge", "Ge", "Ge", "Ge", "Ge", "Ge", "Ge", "Ge", "Ge", "Ge", "Ge", "Ge", "Ge", "Ge", "Ge", "Ge", "Ge", "Ge", "Ge", "Ge", "Ge", "Ge", "Ge", "Ge", "Ge", "Ge", "Ge", "Ge", "Ge", "Ge", "Ge", "Ge", "Ge", "Ge", "Ge", "Ge", "Ge", "Ge", "Ge", "Ge", "Ge", "Ge", "Ge", "Ge", "Ge", "Ge", "La", "Ge", "La", "Ge", "Ge", "La", "Ge", "Ge", "La", "Ge", "Ge", "Ge", "Ni", "Ni", "Ni", "Ni", "Ni", "Ge", "La", "Ge", "La", "La", "Ge", "Ge", "La", "Ni", "La", "Ni", "Ni", "La", "Ni", "Ni", "Ni", "Ge", "Ge", "Ni", "Ni", "La", "Ni", "La", "Ni", "La", "Ni", "Ni", "Ni", "La", "La", "La", "La", "La", "La", "Ni", "Ni", "Ni", "Ni", "Ni", "Ni", "Ni", "Ni", "Ni", "Ni", "Ni", "Ni", "Ni", "Ni", "Ni", "Ni", "Ni", "Ni", "La", "La", "La", "La", "La", "La", "La", "La", "La", "La", "La", "La", "Ni", "Ni", "Ni", "Ni", "Ni", "Ni", "Ni", "Ni", "Ni", "Ni", "Ni", "Ni"], "cartesian_positions_angstrom": [[5.102, 3.872, -17.144], [4.926, 1.551, -17.385], [4.408, 8.349, -16.937], [4.777, 13.066, -17.141], [4.685, 10.708, -16.884], [4.917, 6.1, -16.599], [2.048, 11.938, -16.45], [7.436, 0.711, -16.563], [0.17, 4.727, -16.353], [2.516, 2.289, -16.545], [1.939, 7.645, -16.25], [6.827, 8.432, -15.662], [3.139, 4.9, -15.425], [4.653, 0.465, -15.117], [3.972, 9.538, -14.793], [6.49, 11.638, -14.894], [4.358, 7.176, -14.493], [5.478, 3.69, -14.394], [1.24, 10.063, -14.206], [2.576, 1.045, -14.001], [0.282, 2.298, -14.014], [0.121, 6.512, -13.716], [0.659, 13.551, -13.793], [2.6, 5.98, -13.394], [6.463, 0.539, -13.466], [2.505, 3.418, -13.411], [3.442, 12.172, -13.258], [5.423, 9.15, -12.955], [5.726, 6.773, -12.665], [7.709, 8.816, -12.513], [4.478, 1.213, -12.31], [6.805, 2.286, -11.804], [2.524, 8.354, -11.513], [0.167, 4.787, -11.212], [7.61, 11.742, -11.227], [1.723, 1.085, -11.05], [4.892, 10.244, -10.995], [4.171, 4.385, -10.938], [4.797, 13.113, -10.698], [2.551, 11.381, -10.664], [0.043, 6.987, -8.909], [3.997, 6.925, -8.886], [1.999, 3.47, -8.764], [7.917, 13.849, -8.801], [6.121, 3.533, -8.727], [5.852, 10.314, -8.618], [1.945, 10.45, -8.468], [4.062, 0.026, -8.487], [6.014, 7.968, -7.848], [2.019, 8.016, -7.819], [0.055, 4.718, -7.788], [4.028, 4.649, -7.786], [1.91, 1.143, -7.806], [7.889, 11.591, -7.791], [6.079, 1.248, -7.779], [3.975, 11.606, -7.686], [6.02, 8.11, -5.325], [2.007, 8.11, -5.325], [8.027, 11.585, -5.325], [6.02, 1.158, -5.325], [4.013, 11.585, -5.325], [2.007, 1.158, -5.325], [8.027, 4.634, -5.325], [4.013, 4.634, -5.325], [0.0, 9.268, -4.506], [4.013, 9.268, -4.506], [2.007, 12.744, -4.506], [0.0, 2.317, -4.506], [6.02, 12.744, -4.506], [4.013, 2.317, -4.506], [2.007, 5.793, -4.506], [6.02, 5.793, -4.506], [8.027, 9.268, -2.048], [4.013, 9.268, -2.048], [2.007, 12.744, -2.048], [8.027, 2.317, -2.048], [6.02, 12.744, -2.048], [4.013, 2.317, -2.048], [2.007, 5.793, -2.048], [6.02, 5.793, -2.048], [2.007, 10.427, -1.229], [6.02, 10.427, -1.229], [4.013, 13.902, -1.229], [2.007, 3.476, -1.229], [0.0, 13.902, -1.229], [6.02, 3.476, -1.229], [4.013, 6.951, -1.229], [0.0, 6.951, -1.229], [2.007, 10.427, 1.229], [6.02, 10.427, 1.229], [4.013, 13.902, 1.229], [2.007, 3.476, 1.229], [8.027, 13.902, 1.229], [6.02, 3.476, 1.229], [4.013, 6.951, 1.229], [8.027, 6.951, 1.229], [4.013, 11.585, 2.048], [0.0, 11.585, 2.048], [6.02, 1.158, 2.048], [4.013, 4.634, 2.048], [2.007, 1.158, 2.048], [0.0, 4.634, 2.048], [6.02, 8.11, 2.048], [2.007, 8.11, 2.048], [4.013, 11.585, 4.506], [8.027, 11.585, 4.506], [6.02, 1.158, 4.506], [4.013, 4.634, 4.506], [2.007, 1.158, 4.506], [8.027, 4.634, 4.506], [6.02, 8.11, 4.506], [2.007, 8.11, 4.506], [6.02, 12.744, 5.325], [2.007, 12.744, 5.325], [0.0, 2.317, 5.325], [6.02, 5.793, 5.325], [4.013, 2.317, 5.325], [2.007, 5.793, 5.325], [0.0, 9.268, 5.325], [4.013, 9.268, 5.325], [-0.01, 2.326, 7.769], [4.088, 9.204, 7.736], [6.072, 12.821, 7.754], [2.02, 12.774, 7.771], [3.99, 2.366, 7.833], [1.96, 5.714, 7.791], [0.064, 9.279, 7.79], [6.01, 5.708, 7.866], [4.03, 0.001, 8.594], [3.948, 6.91, 8.643], [2.16, 10.396, 8.6], [6.022, 10.503, 8.583], [0.025, 0.047, 8.756], [1.923, 3.447, 8.828], [8.03, 6.977, 8.636], [6.048, 3.414, 8.834], [0.336, 11.714, 10.808], [3.681, 13.254, 10.938], [3.994, 4.055, 11.086], [3.026, 7.249, 11.065], [5.272, 11.101, 10.935], [-0.076, 2.134, 11.211], [0.726, 8.019, 10.82], [2.899, 9.849, 11.045], [5.842, 8.04, 11.326], [0.516, 6.468, 12.781], [6.458, 5.199, 12.348], [4.969, 1.301, 12.155], [5.79, 13.055, 12.235], [6.706, 6.861, 14.338], [6.332, 10.708, 13.018], [7.088, 0.88, 13.475], [6.04, 3.08, 13.27], [2.79, 2.007, 13.154], [3.644, 11.584, 13.524], [7.613, 12.499, 13.843], [0.784, 4.015, 14.363], [0.59, 9.374, 13.904], [5.718, 4.749, 14.888], [5.46, 8.918, 14.277], [3.288, 6.673, 14.431], [3.806, 3.433, 14.781], [5.011, 0.679, 15.406], [6.811, 2.443, 15.48], [7.437, 5.509, 16.31], [1.125, 0.699, 15.546], [1.062, 11.842, 15.622], [3.893, 9.545, 15.911], [0.605, 7.536, 15.982], [2.741, 3.177, 16.847], [3.259, 12.029, 16.527], [0.361, 3.363, 17.044], [1.66, 9.758, 16.614], [6.466, 10.98, 16.51], [1.72, 5.425, 17.032], [5.654, 7.359, 17.117], [2.794, 7.619, 16.949], [5.584, 3.62, 17.823], [6.928, 1.252, 17.776], [7.813, 5.294, 18.648], [4.913, 12.518, 18.139], [3.648, 9.939, 18.895], [3.781, 0.778, 19.136], [3.208, 5.579, 19.411], [0.863, 12.382, 18.841], [0.933, 2.805, 19.414], [0.673, 8.021, 18.808], [6.472, -0.304, 19.574], [6.325, 4.258, 20.367], [6.212, 8.918, 19.787], [6.33, 11.22, 19.596], [6.254, 1.904, 20.242], [6.226, 6.55, 19.941], [4.415, 12.396, 20.648], [4.229, 3.136, 21.009], [4.317, 7.762, 20.862], [0.278, 0.684, 21.011], [0.319, 5.469, 21.006], [0.21, 10.164, 20.628], [2.296, 11.259, 21.292], [2.266, 1.942, 21.838], [2.308, 6.66, 21.766], [2.412, -0.367, 21.546], [2.286, 4.296, 21.927], [2.195, 8.933, 21.339], [4.971, 0.876, 22.397], [5.016, 5.396, 22.446], [4.924, 10.115, 22.095], [7.548, 12.381, 22.095], [7.633, 3.125, 22.553], [7.559, 7.786, 22.144], [3.639, 12.447, 24.304], [3.448, 3.212, 24.628], [3.507, 7.696, 24.181], [0.954, 0.614, 24.363], [0.975, 5.521, 24.355], [1.114, 10.202, 24.001], [6.117, 1.993, 24.931], [6.172, 6.68, 25.039], [6.488, 11.291, 24.742], [6.282, -0.316, 25.081], [6.147, 4.32, 25.086], [6.331, 8.977, 24.578], [4.171, 0.706, 25.793], [4.226, 5.496, 25.97], [4.344, 10.218, 25.387], [0.187, 3.159, 25.51], [0.315, 7.843, 25.356], [0.326, 12.397, 25.865]]}}], "notes_on_the_results": {"notes": ["in its cell the two crystals have mixed, so the interface isn't abrupt: the barrier there is that of the mixed layer found, and not of the contact's own crystal and face, and the interface energy includes the heat of that reaction, as far as this thin cell and short search let it go", "the search could add or remove atoms at the chemical potentials given, as if from a reservoir, and the interface energy includes what that gained; had the two crystals been their only source, with pure elements left over, the same cells would give −1.79 J/m², or less if those elements reacted in turn"]}, "run_times": ["structure search with the learned potential PET-MAD (229 atoms): 1,846 s on 16 vCPUs (AMD EPYC).", "r²SCAN relaxation in our DFT code (229 atoms): 401 s on 60 vCPUs (AMD EPYC).", "r²SCAN single point in our DFT code (229 atoms): 2,877 s on 60 vCPUs (Intel Xeon)."]}